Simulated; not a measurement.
{"series": "Ti(cyclo[CCHCHCHCH])* → Ti* + cyclo[CCHCHCHCH]* on γ-TiAl(110)", "what_changes": "the layer that covers the face", "about": "These values are gathered from the members' own records, and the series may have further members that aren't given here. A pair of members is compared in the methods that have both. The methods disagree on it if two put it in opposite orders, each by more than any stated margin, and it's otherwise too close to tell if one is within that margin. Signs are counted likewise. A percentage is null where the mean size is within the margin. Agreement between methods doesn't show that they're right.", "quantities": [{"quantity": "the top above the reactants, in eV", "methods_and_checks": ["Plane-wave PAW DFT. rev-vdW-DF2 made the structures and vibrations, from starts that learned potentials proposed, and r²SCAN+rVV10, optB88-vdW and RPBE are single points on those structures. optB88-vdW is close kin to rev-vdW-DF2, so their agreement shows little. RPBE has no dispersion, so it binds large fragments too weakly, to the slab and to each other. A star marks what is adsorbed. Energies are electronic, with no zero-point energy unless they say so. PET-MAD ran with D3 dispersion. A covered cell keeps its whole layer, and no barrier to getting through that is counted. Against 15 barriers of small molecules on Ru, Rh, Ir and NiAl, derived from measurements (three are those of functionals that match molecular beams, one of them RPBE), the mean absolute error was 0.41 eV (46% of the mean size) in rev-vdW-DF2, 0.50 (55%) in r²SCAN+rVV10, 0.35 (39%) in optB88-vdW and 0.16 (18%) in RPBE. On average rev-vdW-DF2 put the 7 from the gas 0.56 eV (77%) too low, the 5 splittings on the surface 0.29 eV (31%) too low and the 3 recombinations 0.28 eV (22%) too high. In rev-vdW-DF2, 29 differences between them of over 0.2 eV (0.87 on average) were 58% off, and 86% had the right sign. So rev-vdW-DF2 missed our pass mark (0.2 eV and 25%, with differences under 50% off and 85% right in sign). RPBE met it. Trends between faces are barely tested. No measured case had a halogen, a precursor or a large ligand, or was on Mo or a silicide. That check is of clean faces. Among spectators only two values were checked, water's binding among O on Ru and CO's barrier to burning among O on Rh (with 0.44 of a layer, against the measured 0.5), and the mean absolute error was 0.18 eV (20% of the mean size) in rev-vdW-DF2, 0.33 (37%) in r²SCAN+rVV10, 0.18 (21%) in optB88-vdW and 0.27 (30%) in RPBE. These are too few for a pass."], "members": [{"member": "none", "rev-vdW-DF2": 2.17, "r²SCAN+rVV10": 2.4, "optB88-vdW": 2.11, "RPBE": 2.19}, {"member": "Al*, 21 in the cell, or 15.3 a nm²", "note": "On the lowest proposed path DFT couldn't converge this step's saddle, so the barrier is only an estimate, which may be too high or too low. Its own record lists doubts. ", "rev-vdW-DF2": 2.33, "r²SCAN+rVV10": 2.18, "optB88-vdW": 2.43, "RPBE": 2.08}], "agreement": {"margin": 0.05, "all methods but RPBE": {"on_each_member's_sign": {"agree": 2, "disagree": 0}, "on_each_pair's_order": {"agree": 0, "disagree": 1}}, "all methods": {"on_each_member's_sign": {"agree": 2, "disagree": 0}, "on_each_pair's_order": {"agree": 0, "disagree": 1}}, "r²SCAN+rVV10 against rev-vdW-DF2": {"on_each_member's_sign": {"agree": 2, "disagree": 0}, "on_each_pair's_order": {"agree": 0, "disagree": 1}, "mean_difference": 0.04, "mean_absolute_difference_as_percent_of_the_mean_size": 8.4, "mean_absolute_difference_in_changes_between_members_as_percent_of_their_mean_size": 237.5}, "optB88-vdW against rev-vdW-DF2": {"on_each_member's_sign": {"agree": 2, "disagree": 0}, "on_each_pair's_order": {"agree": 1, "disagree": 0}, "mean_difference": 0.02, "mean_absolute_difference_as_percent_of_the_mean_size": 3.6, "mean_absolute_difference_in_changes_between_members_as_percent_of_their_mean_size": 100.0}, "RPBE against rev-vdW-DF2": {"on_each_member's_sign": {"agree": 2, "disagree": 0}, "on_each_pair's_order": {"agree": 0, "disagree": 1}, "mean_difference": -0.115, "mean_absolute_difference_as_percent_of_the_mean_size": 6.0, "mean_absolute_difference_in_changes_between_members_as_percent_of_their_mean_size": 168.7}}}]}